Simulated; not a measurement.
{"property": "core-level binding energies and their shifts (XPS)", "surface": "bare Pt(111)", "species": "What this step leaves on the surface.", "step": "Further dissociation, on bare Pt(111): first SiMe₃(NMe₂) dissociates at its bond to NMe₂; and in this step the fragment gives Me to the face", "equation": "SiMe₃* → SiMe₂* + Me*", "notation": "A star marks what is bound to the surface. Me is methyl and NMe₂ is dimethylamido.", "molecules": ["SiMe₃(NMe₂), (dimethylamino)trimethylsilane (DMATMS)"], "structure_from": "r²SCAN+rVV10 in our DFT code relaxed it, after a search with a learned potential. In that functional the step's energy is -0.47 eV, where a negative one is downhill. That doesn't show that the step occurs, and the product may have lower forms.", "series": ["Core levels after a step on several surfaces: first SiMe₃(NMe₂) dissociates at its bond to NMe₂; and in this step the fragment gives Me to the face, changing the surface"], "slab": "The slab was cut from the bulk crystal, with 4 atomic layers. The lowest 2 are held at the bulk's places. Here its cell has 64 Pt, Si, 5 C, 15 H and N in all, on 1.07 nm², which makes 0.94 of the added species per nm².", "definition": "A binding energy is the energy that takes one electron out of that atom's core shell, with the other electrons relaxed and the nuclei held, as in the main line of an X-ray photoelectron spectrum (XPS). It counts from the Fermi level. For a shift from a gas, the clean face's work function is added. A shift is this line less the other, so that a positive one is a higher binding energy. Its initial-state part is the change in the depth of the shell's Kohn–Sham level without a hole, and its final-state part is the rest, which is negative where the hole is better screened. Satellites, multiplets and vibrations are left out.", "method": "Plane-wave PAW DFT in VASP 6.6.1, in r²SCAN, RPBE and PBEsol, all on that one structure, with a cutoff of 450 eV, real-space projectors, Gaussian smearing of 0.15 eV, a Γ-centred 3×3 mesh, and the Coulomb kernel cut off across the vacuum. The PAW files are Pt, Si_GW, C, H and N_GW. Each energy is the difference of two self-consistent total energies, with and without the hole (ΔSCF). The hole is spherical and has no spin, and the rest of the core is frozen. The runs have no spin. The electron goes to the Fermi level. Our own classical correction, for a charge and its mirror image with the calculated dipole, takes out the repulsion of the hole's periodic images. Charges are Bader's, from critic2, and count the hole's own. They're only a rough guide to a shift, since a hole makes its atom's basin swell, and the border between two atoms of one element moves easily. So a species' gain of Bader electrons overstates what the hole draws from the slab, most of all where its atom is bonded to the surface. A bond here is a distance within about 0.4 Å of the sum of two covalent radii. For H that is 0.3 Å, so a line's fragment may be named without an H that bridges to the surface.", "scale": "The calculation gives only differences, so each functional is made to match one measured line of each element, which no shift depends on: Si 2p3/2 at 107.1 eV in SiH4 gas (our estimate from the 107.3 eV that Ozaki et al., 2016 give for Si 2p, which we take for the doublet's centre); N 1s at 405.52 eV in NH3 gas (as given by Jana and Herbert, 2023); C 1s at 290.84 eV in CH4 gas (as given by Wang and Chong, 2025); Pt 4f7/2 at 71.07 eV from the Fermi level in platinum (as given by NIST Technical Note 1289).", "known_errors": "Our lab check was on faces of metals, clean and with atoms or small molecules. r²SCAN missed 19 measured shifts of the substrate's own top atoms by 0.07 eV on average, or 20% of their mean size (RPBE by 0.06 eV and PBEsol by 0.06 eV), and by 0.1 at most, and had the right sign in 15 of the 15 of 0.2 eV or more. It missed 34 binding energies by 0.20 eV on average, or 0.05% (RPBE by 0.26 eV and PBEsol by 0.27 eV), and by 0.7 at most. In a change of those from one species or surface to another it missed by 0.29 eV, or 23% of the changes' mean size. That met our own marks. It had no case like this one, with such a species on this sort of substrate, so these values' errors may be larger. On the molecules by which we chose the PAW files, r²SCAN's shifts differed on average from those of all-electron PySCF, whose whole core relaxes, by 0.18 eV for Si (7%; 6 molecules; 0.11 eV in the final-state part alone), 0.04 eV for N (1%; 8 molecules; 0.02 eV in the final-state part alone), 0.05 eV for C (1%; 10 molecules; 0.03 eV in the final-state part alone) and 0.03 eV for Pt (2%; 3 molecules; 0.05 eV in the final-state part alone). In tests on Al, Cu or Ru, a line moved by 0.02 eV on average and 0.07 at most with the holes twice as far apart, at the same coverage (6 holes, in PBEsol); by 0.01 eV on average and 0.02 at most with a finer k-mesh (6 holes, in PBEsol); by 0.04 eV on average and 0.14 at most with a cutoff of 600 eV and exact projectors (6 holes, in r²SCAN). At the top of a tall species the holes' distance moved one by 0.11 eV. No thicker slab of a metal was tested. No shift of a surface species from a free molecule was checked against measurements, and such a one also has the error of the face's vacuum level. The lines are for this coverage, and include the field of the species in the other cells. In three PBEsol tests outside metals, a quarter of the coverage moved a line by 0.14 to 0.37 eV, or 14 to 27% of the species' change to the vacuum level. A line also depends on its structure: bonds 0.02 Å shorter moved one molecule's Hf 4f by 0.22 eV.", "doubts_on_the_structure": ["The program warned of the electronic state or energy of the lowest product (unconfirmed nonmagnetic state)."], "substrate": {"about": "Its own lines are of a hole in a supercell of 64 atoms of the bulk crystal, at the slab's calculated lattice. The scales' crystals have lattices of their own, so even a pure metal's line can differ a little from the one that sets its scale.", "binding_energy_eV": {"Pt 4f7/2": {"r²SCAN": 71.06, "RPBE": 71.06, "PBEsol": 71.06}}, "clean_face's_work_function_eV": {"r²SCAN": 5.79, "RPBE": 5.53, "PBEsol": 5.84}, "work_function_with_the_species_in_r²SCAN_eV": 4.28}, "lines": [{"line": "Si 2p3/2", "atom": "Si1", "which_is": "Si in C2H6Si, bonded to 2 C, and to 2 Pt of the surface", "atoms_like_it_with_itself": 1, "bond_lengths_ang": {"C": [1.88, 1.88], "surface Pt": [2.32, 2.32]}, "height_over_the_clean_face's_outermost_heavy_atom_ang": 2.0, "binding_energy_eV": {"r²SCAN": 99.45, "RPBE": 99.5, "PBEsol": 99.55}, "shifts": [{"from": "free SiMe3(NMe2)'s Si bonded to N and 3 C", "eV": {"r²SCAN": -0.62, "RPBE": -0.76, "PBEsol": -0.47}, "initial-state_part_in_r²SCAN_eV": 2.32, "final-state_part_in_r²SCAN_eV": -2.94}], "in_r²SCAN": {"bader_charge_without_and_with_the_hole_e": [2.41, 1.2], "species'_gain_of_bader_electrons_with_the_hole": 1.6, "correction_for_the_hole's_images_already_included_eV": -0.01}}, {"line": "N 1s", "atom": "N2", "which_is": "N in C2H6N, bonded to 2 C, and to 2 Pt of the surface", "atoms_like_it_with_itself": 1, "bond_lengths_ang": {"C": [1.47, 1.47], "surface Pt": [2.09, 2.13]}, "height_over_the_clean_face's_outermost_heavy_atom_ang": 1.7, "binding_energy_eV": {"r²SCAN": 398.5, "RPBE": 398.57, "PBEsol": 398.76}, "shifts": [{"from": "free SiMe3(NMe2)'s N bonded to 2 C and Si", "eV": {"r²SCAN": 0.55, "RPBE": 0.41, "PBEsol": 0.7}, "initial-state_part_in_r²SCAN_eV": 4.3, "final-state_part_in_r²SCAN_eV": -3.75}], "in_r²SCAN": {"bader_charge_without_and_with_the_hole_e": [-0.95, -1.07], "species'_gain_of_bader_electrons_with_the_hole": 0.83, "correction_for_the_hole's_images_already_included_eV": 0.0}}, {"line": "C 1s", "atom": "C3", "which_is": "C in CH3, bonded to 3 H, and to Pt of the surface", "atoms_like_it_with_itself": 1, "bond_lengths_ang": {"H": [1.09, 1.09, 1.09], "surface Pt": [2.05]}, "height_over_the_clean_face's_outermost_heavy_atom_ang": 2.3, "binding_energy_eV": {"r²SCAN": 283.13, "RPBE": 283.2, "PBEsol": 283.2}, "shifts": [{"from": "free SiMe3(NMe2)'s C bonded to 3 H and Si", "eV": {"r²SCAN": -0.75, "RPBE": -0.92, "PBEsol": -0.71}, "initial-state_part_in_r²SCAN_eV": 2.23, "final-state_part_in_r²SCAN_eV": -2.98}], "in_r²SCAN": {"bader_charge_without_and_with_the_hole_e": [-0.12, -1.04], "species'_gain_of_bader_electrons_with_the_hole": 0.79, "correction_for_the_hole's_images_already_included_eV": -0.01}}, {"line": "C 1s", "atom": "C4", "which_is": "C in C2H6N, bonded to 3 H and N", "atoms_like_it_with_itself": 2, "bond_lengths_ang": {"H": [1.09, 1.09, 1.1], "N": [1.47]}, "height_over_the_clean_face's_outermost_heavy_atom_ang": 2.7, "binding_energy_eV": {"r²SCAN": 284.84, "RPBE": 284.85, "PBEsol": 284.81}, "shifts": [{"from": "free SiMe3(NMe2)'s C bonded to 3 H and N", "eV": {"r²SCAN": -0.54, "RPBE": -0.7, "PBEsol": -0.49}, "initial-state_part_in_r²SCAN_eV": 2.03, "final-state_part_in_r²SCAN_eV": -2.57}], "in_r²SCAN": {"bader_charge_without_and_with_the_hole_e": [0.38, -0.76], "species'_gain_of_bader_electrons_with_the_hole": 0.62, "range_of_the_like_atoms'_initial-state_shifts_from_this_one_eV": [0.0, 0.06], "correction_for_the_hole's_images_already_included_eV": -0.03}}, {"line": "C 1s", "atom": "C5", "which_is": "C in C2H6Si, bonded to 3 H and Si", "atoms_like_it_with_itself": 2, "bond_lengths_ang": {"H": [1.09, 1.1, 1.1], "Si": [1.88]}, "height_over_the_clean_face's_outermost_heavy_atom_ang": 3.1, "binding_energy_eV": {"r²SCAN": 283.46, "RPBE": 283.53, "PBEsol": 283.49}, "shifts": [{"from": "free SiMe3(NMe2)'s C bonded to 3 H and Si", "eV": {"r²SCAN": -0.43, "RPBE": -0.59, "PBEsol": -0.42}, "initial-state_part_in_r²SCAN_eV": 1.77, "final-state_part_in_r²SCAN_eV": -2.2}], "in_r²SCAN": {"bader_charge_without_and_with_the_hole_e": [-0.72, -1.37], "species'_gain_of_bader_electrons_with_the_hole": 0.64, "correction_for_the_hole's_images_already_included_eV": -0.07}}, {"line": "Pt 4f7/2", "atom": "Pt6", "which_is": "surface Pt bonded to 9 Pt, and to Si of the species", "atoms_like_it_with_itself": 2, "bond_lengths_ang": {"Pt": "2.77 to 2.94", "species Si": [2.32]}, "height_over_the_clean_face's_outermost_heavy_atom_ang": 0.2, "binding_energy_eV": {"r²SCAN": 71.41, "RPBE": 71.34, "PBEsol": 71.3}, "shifts": [{"from": "the substrate's own line", "eV": {"r²SCAN": 0.35, "RPBE": 0.28, "PBEsol": 0.24}, "initial-state_part_in_r²SCAN_eV": -0.1, "final-state_part_in_r²SCAN_eV": 0.45}], "in_r²SCAN": {"bader_charge_without_and_with_the_hole_e": [-0.49, -0.35], "correction_for_the_hole's_images_already_included_eV": 0.0}}, {"line": "Pt 4f7/2", "atom": "Pt7", "which_is": "surface Pt bonded to 9 Pt, and to C of the species", "atoms_like_it_with_itself": 1, "bond_lengths_ang": {"Pt": "2.72 to 2.97", "species C": [2.05]}, "height_over_the_clean_face's_outermost_heavy_atom_ang": 0.3, "binding_energy_eV": {"r²SCAN": 71.56, "RPBE": 71.47, "PBEsol": 71.43}, "shifts": [{"from": "the substrate's own line", "eV": {"r²SCAN": 0.5, "RPBE": 0.41, "PBEsol": 0.37}, "initial-state_part_in_r²SCAN_eV": 0.05, "final-state_part_in_r²SCAN_eV": 0.45}], "in_r²SCAN": {"bader_charge_without_and_with_the_hole_e": [0.07, 0.09], "correction_for_the_hole's_images_already_included_eV": 0.0}}, {"line": "Pt 4f7/2", "atom": "Pt8", "which_is": "surface Pt bonded to 9 Pt, and to N of the species", "atoms_like_it_with_itself": 2, "bond_lengths_ang": {"Pt": "2.75 to 2.98", "species N": [2.13]}, "height_over_the_clean_face's_outermost_heavy_atom_ang": 0.2, "binding_energy_eV": {"r²SCAN": 71.36, "RPBE": 71.28, "PBEsol": 71.28}, "shifts": [{"from": "the substrate's own line", "eV": {"r²SCAN": 0.29, "RPBE": 0.22, "PBEsol": 0.22}, "initial-state_part_in_r²SCAN_eV": 0.09, "final-state_part_in_r²SCAN_eV": 0.2}], "in_r²SCAN": {"bader_charge_without_and_with_the_hole_e": [0.13, 0.15], "range_of_the_like_atoms'_initial-state_shifts_from_this_one_eV": [0.0, 0.08], "correction_for_the_hole's_images_already_included_eV": 0.0}}], "agreement_of_the_functionals": {"shifts_whose_sign_they_agree_on": 8, "shifts_whose_sign_they_disagree_on": 0, "their_mean_span": "0.19 eV, or 37% of the shifts' mean size"}, "clean_face's_top_atoms'_binding_energies_in_r²SCAN_eV": ["Pt bonded to 9 Pt, 0.0 Å deep: 70.72", "Pt bonded to 12 Pt, 2.3 Å deep: 71.01"], "structure": {"about": "In Å, with z along the outward normal. The atoms with lines are numbered, and the rest of the species and the slab's nearest atoms follow.", "cell_ang": [[11.102, 0.0, 0.0], [-5.551, 9.615, 0.0], [0.0, 0.0, 21.0]], "atoms": ["Si1 0.00 0.00 0.00", "N2 3.51 3.77 -0.27", "C3 4.33 -0.13 0.28", "C4 4.55 3.29 0.64", "C5 -0.01 -1.50 1.13", "Pt6 1.44 0.09 -1.81", "Pt7 4.21 0.03 -1.76", "Pt8 2.89 2.46 -1.83", "C -0.04 1.47 1.17", "H -0.93 1.39 1.81", "H 0.84 1.44 1.82", "H -0.07 2.43 0.65", "H 0.86 -1.45 1.79", "H 0.02 -2.45 0.59", "H -0.91 -1.47 1.75", "H 4.25 -1.18 0.56", "H 3.50 0.44 0.70", "H 5.29 0.27 0.61", "C 2.48 4.39 0.57", "H 1.62 4.75 -0.02", "H 2.91 5.25 1.10", "H 2.11 3.66 1.29", "H 5.35 2.76 0.10", "H 4.11 2.60 1.37", "H 5.00 4.14 1.17", "Pt 4.23 4.87 -1.90", "Pt 1.34 4.94 -2.13", "Pt 5.68 2.44 -2.09", "Pt -1.37 0.08 -1.87", "Pt 0.04 -2.34 -2.03", "Pt 0.03 2.52 -2.04", "Pt 5.57 -2.30 -2.03", "Pt 2.80 0.95 -4.13", "Pt 2.81 -2.34 -2.00", "Pt 7.01 0.07 -2.01", "Pt 4.18 3.29 -4.29", "Pt 1.41 -1.47 -4.27", "Pt 4.15 -1.46 -4.27", "Pt 0.04 0.89 -4.26", "Pt 5.55 0.88 -4.28", "Pt 1.42 3.29 -4.29", "Pt 1.46 -4.72 -2.01", "Pt 8.35 -2.32 -2.03"]}, "run_times": ["the ground state of a slab in VASP, in PBEsol and then RPBE and then r²SCAN (86 atoms): 1,874 s on 16 vCPUs (Intel Xeon).", "a core hole of a slab in VASP, in PBEsol and then RPBE and then r²SCAN, 8 runs (86 atoms): 1,819 to 2,411 s each on 16 vCPUs (AMD EPYC, Intel Xeon)."]}